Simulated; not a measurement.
{"formula": "Ca4Cu3Zn", "space_group": "Pmm2", "property": "electron–phonon coupling and superconductivity", "method": {"name": "Harmonic phonons and their coupling to the electrons by linear response in r²SCAN, without spin–orbit coupling, and then the isotropic Eliashberg equations, with an assumed μ* of 0.13, the conventional value (arXiv:cond-mat/9604124), which we take at the phonons' root mean square energy", "program": "dft", "known_error": "In our tests on 39 superconductors it gave 0.3 to 5.5 times the measured transition temperature, and typically 1.3 times, on 20 its λ was typically 1.5 times the value inferred from experiment, and a few metals that hardly superconduct, or don't, got transitions of up to 12 K."}, "notes": ["The mesh of phonons stands for a supercell 12 Å wide. The electrons' smearing of 0.4 eV, with which the phonons were calculated, can hide a weak charge-density wave. For the sums over the Fermi surface, the phonons and their coupling were interpolated onto a much denser mesh.", "A transition temperature of zero means that none was found down to 0.1 K."], "caution": "Some of these results are doubtful; see the notes after them.", "structure": {"cell": {"a": 4.181, "b": 4.266, "c": 10.875}, "sites": [["Ca", "1a", 0, 0, 0], ["Ca", "1b", 0, 0.5, 0.2924], ["Ca", "1c", 0.5, 0, 0.5038], ["Ca", "1d", 0.5, 0.5, 0.7822], ["Cu", "1a", 0, 0, 0.6997], ["Cu", "1b", 0, 0.5, 0.5872], ["Cu", "1c", 0.5, 0, 0.2041], ["Zn", "1d", 0.5, 0.5, 0.0862]], "relaxed_in": "r²SCAN", "starting_structure": "a calculated one from the Alexandria database"}, "values": {"electron_phonon_coupling_lambda": 0.27, "lambda_by_the_element_that_moves": {"Ca": 0.11, "Cu": 0.12, "Zn": 0.04}, "three_lowest_branches_share_of_lambda_percent": 30, "most_strongly_coupled_share_of_the_zone_that_gives_half_of_lambda_percent": 42, "superconducting_temperature_K": 0.0, "superconducting_temperature_at_other_mu_star_K": {"0.10": 0, "0.16": 0}, "superconducting_temperature_anisotropic_K": 0.0, "sommerfeld_coefficient_with_phonon_enhancement_mJ_per_K2_per_mol_of_formula_units": 14, "states_of_both_spins_at_fermi_level_per_eV_per_atom": 0.59, "plasma_energy_eV": 4.3, "root_mean_square_fermi_speed_1e6_m_per_s": 0.54, "coupling_weighted_logarithmic_mean_phonon_energy_meV": 12, "coupling_weighted_root_mean_square_phonon_energy_meV": 15, "lambda_times_mean_square_phonon_energy_meV2": 58, "phonon_energy_below_which_half_of_lambda_lies_meV": 13, "highest_phonon_energy_meV": 24}, "ground_state": {"method": "r²SCAN", "program": "dft", "energy_above_hull_meV_per_atom": 4, "magnetic_order": "none"}, "notes_on_the_results": {"notes": ["With an eighth of the points on the mesh for the Fermi surface, λ comes out within 1%. The full mesh's density of states is within 3% of the converged one. The phonons' own mesh wasn't refined. At q = (0, 0, 0.5), q = (0, 0.5, 0.5), q = (0.5, 0, 0.5) and q = (0.5, 0.5, 0.5) in the reciprocal axes of the cell that is given, where a distortion would double the primitive cell, the phonons are merely interpolated, so an instability there could be missed."]}, "run_times": {"this_property": ["r²SCAN single point, 2 runs (8 atoms): 10 s (60 k-points) and 70 s (432 k-points) on 4 vCPUs (Intel Xeon).", "r²SCAN relaxation, 2 runs (8 atoms, 5 steps): 21 s (196 k-points) and 35 s (432 k-points) on 16 vCPUs (Intel Xeon).", "r²SCAN DFPT electron–phonon coupling with its ground state, Boltzmann resistivity and Eliashberg equations (8 atoms, 216 k-points, 8-point q-mesh, 4,096-point fine k- and q-mesh): 32 min on 60 vCPUs (Intel Xeon).", "Together these used 33 vCPU-hours."]}}